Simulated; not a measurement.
{"formula": "Bi2MnTeO8", "space_group": "Cmmm", "property": "band gap", "method": {"name": "HSE06, without phonons or spin–orbit coupling", "program": "dft", "known_error": "In our tests HSE06 left no gap in two magnets that are measured to have one of about 1 eV or more."}, "notes": ["The calculation keeps the crystal's symmetry, so it could miss a gap that needs orbitals or charges to order, or atoms to pair.", "The remaining notes are on the crystal's structure and ground state.", "r²SCAN+U can choose the wrong magnetic order, or give one to a crystal that really has none."], "caution": "The crystal's structure or ground state is in some doubt; see the notes after the results.", "values": {"band_gap_eV": 0.0, "sizes_of_the_largest_moments_within_atomic_spheres_μB": {"Mn": 3.39, "O": 0.21}}, "structure": {"cell": {"a": 6.826, "b": 7.083, "c": 6.713}, "sites": [["Bi", "4k", 0, 0, 0.2453], ["Mn", "2b", 0.5, 0, 0], ["Te", "2c", 0.5, 0, 0.5], ["O", "4g", 0.2241, 0, 0], ["O", "4h", 0.2169, 0, 0.5], ["O", "8n", 0, 0.3227, 0.2771]], "relaxed_in": "r²SCAN+U (U = 1.7 eV on Mn)", "starting_structure": "a calculated one from the Alexandria database"}, "ground_state": {"method": "r²SCAN+U", "program": "dft", "energy_above_hull_meV_per_atom": 156, "band_gap_eV": 0.0, "band_gap_with_spin_orbit_eV": 0.0, "magnetic_order": "antiferromagnetic", "kind_of_order_is_decided_in_this_method": false}, "notes_on_the_results": {"notes": ["The remaining notes are on the crystal's structure and ground state.", "The crystal comes out as a metal with its U, which suits insulators: a U favours moments, and an order of charges or orbitals that would open a gap can be missed."]}, "run_times": {"this_property": ["HSE06 single point with band energies (24 atoms, 50 k-points, bands at 5 k-points, spin-polarised): 53 s on 16 vCPUs (AMD EPYC).", "HSE06 single point with band energies (24 atoms, 50 k-points, bands at 5 k-points, spin-polarised): 51 s on 32 vCPUs (AMD EPYC).", "PBEsol+U single point, 2 runs (24 atoms, 12 k-points, spin-polarised): 10 to 14 s each on 4 vCPUs (AMD EPYC).", "PBEsol+U search for the lowest filling of the orbitals (24 atoms, 12 k-points, spin-polarised, light settings): 9 s on 4 vCPUs (AMD EPYC).", "Together these used 44 vCPU-minutes."]}}